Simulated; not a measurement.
{"formula": "Ag3(CO3)2", "space_group": "P-1", "property": "relaxed structure and formation energy", "method": {"name": "r²SCAN+rVV10", "program": "dft", "known_error": "On layered crystals in our tests, it missed measured formation enthalpies by 0.08 eV per atom and volumes by 1.9% on average. Its competing phases and elements may have used any of our builds. Put on one zero, their energies agreed within 0.13 meV per atom in nine of ten, but about one magnetic run in fifty ended in another state."}, "notes": ["The hull is built from a list of measured and predicted phases of these elements, in the same method. Most of those were relaxed by a learned potential and then loosely by DFT, which in a few left the potential's cell as it was.", "In our tests the cohesive energies of 22 transition metals missed by 0.4 eV per atom on average, and a compound carries its elements' errors in proportion.", "A label such as Ag1 counts that element's sites, in the structure's order.", "The formation energy is relative to fcc Ag, graphite and O₂ molecules.", "Its gap is called direct or indirect in the zone of the magnetic cell, which is twice as large as the crystal's primitive cell and folds its bands.", "r²SCAN+rVV10 can choose the wrong magnetic order, or give one to a crystal that really has none."], "caution": "Some of these results are doubtful; see the notes after them.", "values": {"formation_energy_eV_per_atom": -0.882, "energy_above_hull_meV_per_atom": 25, "cohesive_energy_eV_per_atom": 4.7, "band_gap_eV": 0.24, "gap_is_direct": false, "least_direct_gap_eV": 0.47, "density_g_per_cm3": 5.32, "volume_Å3_per_atom": 12.6, "magnetic_order": "antiferromagnetic", "kind_of_order_is_decided_in_this_method": true, "net_moment_μB_per_formula_unit": 0.0, "dimensions_of_bonding": 3, "is_polar": false, "nearest_neighbours_Å": {"C–O": 1.27, "Ag–O": 2.17}, "neighbours": {"Ag1": "4 O (2 at 2.21 and 2 at 2.24 Å) [AgO₄, flat, with angles of 59, 121 and 180°]", "Ag2": "4 O at 2.17 to 2.63 Å and 2 Ag at 2.71 and 2.97 Å [AgO₄, all to one side, with angles of 76 to 164°; 2 more O at 3.12 to 3.19 Å]", "C": "3 O (1 at 1.27, 1 at 1.28 and 1 at 1.30 Å)", "O1": "1 C at 1.30 Å and 2 Ag at 2.17 and 2.24 Å", "O2": "1 C at 1.27 Å and 1 Ag at 2.21 Å (C–O–Ag 93°)", "O3": "1 C at 1.28 Å and 3 Ag (1 at 2.23, 1 at 2.36 and 1 at 2.63 Å)"}, "lowest_mixture_of_other_formulas": [{"formula": "Ag2CO3", "space_group": "P2_1/m", "share_of_atoms": 0.545, "formation_energy_eV_per_atom": -0.874, "structure_is_from": "the Materials Project"}, {"formula": "AgCO3", "space_group": "C2/c", "share_of_atoms": 0.455, "formation_energy_eV_per_atom": -0.947, "structure_is_from": "the Materials Project"}], "energy_above_that_mixture_meV_per_atom": 25}, "structure": {"cell": {"a": 3.223, "b": 4.593, "c": 9.39, "alpha": 92.77, "beta": 92.88, "gamma": 91.78}, "sites": [["Ag", "1a", 0, 0, 0], ["Ag", "2i", 0.2348, 0.2025, 0.5798], ["C", "2i", 0.2039, 0.2629, 0.2465], ["O", "2i", 0.0063, 0.01, 0.2386], ["O", "2i", 0.293, 0.3714, 0.1301], ["O", "2i", 0.3039, 0.3918, 0.3683]], "relaxed_in": "r²SCAN+rVV10", "before_relaxation": {"source": "a calculated one from the Alexandria database", "space_group": "C2/m", "cell": {"a": 7.018, "b": 5.733, "c": 8.665, "beta": 90.3}, "sites": [["Ag", "2a", 0, 0, 0], ["Ag", "4i", 0.2954, 0, 0.6456], ["C", "4i", 0.2165, 0, 0.2586], ["O", "4i", 0.3134, 0, 0.3837], ["O", "8j", 0.1639, 0.1929, 0.1901]]}}, "notes_on_the_results": {"notes": ["DFT reaches this structure both by itself and after a learned potential has taken the relaxation's first steps. No distortion of lower symmetry was looked for, except any that an order of spins or orbitals brings, so the crystal may be unstable against one.", "The crystal's relaxation began in space group C2/m with 11 atoms in the primitive cell, and didn't keep that symmetry.", "Through its 4 O, Ag1 shares edges with 2 C, and corners with 2 Ag (Ag–O–Ag 144°). Through its 4 O, Ag2 shares edges with 2 Ag, and corners with 3 Ag (Ag–O–Ag 80 to 144°) and 4 C. Through its 3 O, C shares an edge with 1 Ag, and corners with 4 Ag.", "Another structure of this formula, one from Alexandria in space group C2/m, lies 34 meV per atom above the crystal.", "Against the structure on which the magnetic orders were first compared, the lowest one's relaxation strains the crystal by up to 24.7% and shifts atoms by up to 0.90 Å.", "In r²SCAN+rVV10, a gap as narrow as this crystal's is often half the real one, or less."]}, "run_times": {"relaxation_and_ground_state": ["The learned potential PET-MAD, first guess at the structure, which DFT may not use (11 atoms): 15 s on 4 vCPUs (AMD EPYC).", "r²SCAN+rVV10 single point, 12 runs (11 atoms): from 8 s (180 k-points, light settings) to 15 s (600 k-points) on 4 vCPUs, summing to 2.1 min.", "r²SCAN+rVV10 single point, 63 runs: from 6 s (11 atoms, 576 k-points) to 68 s (22 atoms, 360 k-points, spin-polarised) on 16 vCPUs (AMD EPYC), summing to 16 min.", "r²SCAN+rVV10 relaxation, 5 runs (11 atoms): from 13 s (300 k-points, 2 steps) to 82 s (120 k-points, spin-polarised, 19 steps) on 4 vCPUs, summing to 3.6 min.", "r²SCAN+rVV10 relaxation, 20 runs: from 9 s (11 atoms, 288 k-points, 5 steps) to 2.0 min (22 atoms, 144 k-points, spin-polarised, 22 steps) on 16 vCPUs (AMD EPYC), summing to 12 min.", "r²SCAN+rVV10 single point with band energies, 3 runs (22 atoms, 300 k-points, spin-polarised): from 51 s (bands at 15 k-points) to 78 s (bands at 134 k-points) on 16 vCPUs (AMD EPYC), summing to 3.3 min.", "Together these used 8.7 vCPU-hours."]}}